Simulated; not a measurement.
{"formula": "Cs2SnI2Cl2", "space_group": "I4/mmm", "property": "refractive index and optical absorption", "method": {"name": "r²SCAN+rVV10 by independent particles, moved to HSE06's gap, without excitons, local fields, phonons or spin–orbit coupling", "program": "dft", "known_error": "In our tests on 54 crystals with direct gaps over 1.2 eV, it missed the refractive index measured below the gap by 3% on average, while Abbe numbers were about a quarter too high, and absorption near the edge was often only half the measured."}, "notes": ["If p, d or f levels of I form a band edge, spin–orbit coupling mixes them, which can shrink the spread between polarisations.", "The onsets share the error of HSE06's gap. In our tests on 31 oxides and halides of Zn, Cd, Ga, In, Ge, Sn or Sb, HSE06's gap was nearly always narrower than the measured one, by 0.55 eV on average.", "If this is a halide perovskite, its gap with the coupling is far too narrow: in our tests by 0.5 eV with germanium, and in static cubic cells by 1.1 to 2.1 with tin and 1.5 with lead.", "Coordinates of k are in the reciprocal axes of the conventional cell.", "The remaining notes are on the crystal's structure and ground state.", "The gap of a halide in r²SCAN+rVV10 is typically 25 to 35% too narrow, by our tests.", "With spin–orbit coupling a gap in r²SCAN+rVV10 is usually too narrow, so it needn't be nearer the real one than the gap without."], "caution": "Some of these results are doubtful; see the notes after them.", "values": {"refractive_index_at_long_wavelengths": 2.06, "electronic_permittivity": 4.23, "refractive_index_at_589_nm": 2.47, "refractive_index_at_589_nm_by_polarisation": {"across c": 2.6, "along c": 2.22}, "birefringence_at_long_wavelengths": 0.036, "birefringence_at_589_nm": 0.374, "abbe_number": null, "onset_of_direct_absorption_at_1_per_μm_eV": 2.02, "onset_above_band_gap_eV": 0.0, "onset_of_direct_absorption_at_10_per_μm_eV": 3.08, "direct_absorption_at_589_nm_per_μm": 5.4, "efficiency_of_an_ideal_solar_cell_0.5_μm_thick_by_direct_absorption_percent": 22.2}, "structure": {"cell": {"a": 5.555, "c": 18.804}, "sites": [["Cs", "4e", 0, 0, 0.3711], ["Sn", "2a", 0, 0, 0], ["I", "4e", 0, 0, 0.1681], ["Cl", "4c", 0, 0.5, 0]], "relaxed_in": "r²SCAN+rVV10", "starting_structure": "a calculated one from the Open Quantum Materials Database"}, "ground_state": {"method": "r²SCAN+rVV10", "program": "dft", "energy_above_hull_meV_per_atom": 0, "magnetic_order": "none"}, "notes_on_the_results": {"notes": ["Every transition is moved up by 0.38 eV, which makes the least direct gap 2.02 eV, as in HSE06. That is also its band gap.", "The transition across r²SCAN+rVV10's least direct gap, at the zone-boundary point k = (0.5, 0.5, 0), is allowed: its Kane energy 2|p|²/m is 2.89 eV, as a mean over polarisations (4.3 across c and 0.00 along c). Another strong transition lies only 0.12 eV higher, and isn't counted.", "Some polarisation reaches 1 per μm at 2.02 eV, and at 3.06 eV all of them do, a spread of 1.04 eV. By axis, it is first reached at 2.02 eV across c and 3.06 eV along c.", "Up to 9 eV, the mean ε₂, smoothed, has 5 peaks, of which the lowest in energy and the most prominent are 1.6 at 2.3 eV, 3.8 at 4.7 eV, 3.3 at 6.1 eV and 4.3 at 7.2 eV.", "Light of 589 nm lies above the direct gap, so the index there is the real part of a complex one, which we haven't tested and which can change fast with the wavelength. The mean index doesn't rise from 656 nm to 486, where it is 2.29 and 2.17, so it has no Abbe number.", "Sunlight (AM1.5G) offers 14.2 mA/cm² above the band gap of 2.02 eV, of which a film 500 nm thick on a mirror, with no reflection at its front, absorbs 14.0. With only the radiative loss of a perfect absorber with that gap, a film's efficiency would be 22.2%.", "Spin–orbit coupling, which is left out, narrows the least direct gap by 0.18 eV, and may move the onsets by as much. The absorption at 589 nm could then be much stronger."]}, "run_times": {"this_property": ["HSE06 single point with band energies (7 atoms, 32 k-points, bands at 1 k-point): 15 s on 16 vCPUs (AMD EPYC).", "r²SCAN+rVV10 single point with independent-particle optics, 2 runs (7 atoms, 75 k-points): 13 s (1 k-point for the optics, 16 empty bands) and 85 s (49 empty bands) on 4 vCPUs (AMD EPYC).", "Together these used 11 vCPU-minutes."]}}